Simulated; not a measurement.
{"formula": "NaMnF3", "space_group": "Pnma", "property": "the elastic constants, and the bulk, shear and Young's moduli", "method": {"name": "small strains, starting from the crystal as relaxed in r²SCAN", "program": "our DFT code", "run_in": "r²SCAN", "as_run": ["Our DFT code strained the relaxed crystal, in r²SCAN."], "in_general": "The cell is strained slightly along each independent direction, its atoms are relaxed, and the elastic constants are read from the stresses, in the ground state's own method and magnetic order. The moduli are Hill's means for a dense polycrystal at 0 K. They say how a perfect crystal gives at first, and nothing of when it yields or breaks. Our DFT code, VASP or ABINIT gives the forces and stresses, and our own scripts fit the constants to them. Outside our DFT code they also relax the atoms, and they correct VASP's stress for its cutoff."}, "notes": ["Our DFT code strained the relaxed crystal, in r²SCAN."], "values": {"bulk_modulus_in_GPa": 67, "shear_modulus_in_GPa": 28, "Young's_modulus_in_GPa": 74}, "structure": {"cell": {"a": 5.746, "b": 7.952, "c": 5.495}, "sites": [["Na", "4c", 0.0616, 0.25, 0.5187], ["Mn", "4a", 0, 0, 0], ["F", "4c", 0.444, 0.25, 0.3764], ["F", "8d", 0.1959, 0.5652, 0.309]], "relaxed_in": "r²SCAN", "starting_structure": "a measured one from the Crystallography Open Database"}, "notes_on_the_results": {"notes": ["Elastic constants in GPa (atoms relaxed under strains of about 1%, x along a and y in the plane of a and b): C₁₁ = 126, C₁₂ = 44.7, C₁₃ = 55.6, C₂₂ = 108, C₂₃ = 40.8, C₃₃ = 95.8, C₄₄ = 21.5, C₅₅ = 32.2, C₆₆ = 27.8.", "A polycrystal, by Hill's mean: bulk modulus 67.2 GPa, shear modulus 28.3 GPa, Young's modulus 74.5 GPa, Poisson's ratio 0.32."]}, "run_times": {"this_calculation": ["Our DFT code, r²SCAN relaxation in a fixed cell for the elastic constants, 7 runs (20 atoms, 72 k-points, spin-polarised): from 14 s (4 steps) to 44 s (3 steps) on 16 vCPUs, summing to 2.5 min."]}}